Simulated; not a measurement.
{"formula": "Fe2CoAuN", "space_group": "P4/mmm", "property": "magnetic moments under pressure", "method": {"name": "r²SCAN, from cells of slightly less and more volume with the shape and atoms relaxed, at 0 K", "program": "dft", "known_error": "In our tests of r²SCAN on three strongly magnetic metals, the net moment's fall with pressure was within 12% of the measured one in two of them, but three times too small in YFe₂, and in 29 crystals whose d ln m/d ln V was 1 or more, another meta-GGA found no magnetic order in half, and typically differed by a factor of two in the rest."}, "notes": ["The values leave out spin–orbit coupling.", "The remaining notes are on the crystal's structure and ground state.", "r²SCAN can give a metal moments that are too large, or that the real one lacks, and can choose the wrong order."], "caution": "Some of these results are doubtful; see the notes after them.", "values": {"log_moment_slope_with_log_volume": 0.57, "hydrostatic_bulk_modulus_GPa": 194}, "structure": {"cell": {"a": 3.866, "c": 3.871}, "sites": [["Fe", "2e", 0, 0.5, 0.5], ["Co", "1a", 0, 0, 0], ["Au", "1c", 0.5, 0.5, 0], ["N", "1b", 0, 0, 0.5]], "relaxed_in": "r²SCAN", "starting_structure": "a calculated one from the Alexandria database"}, "ground_state": {"method": "r²SCAN", "program": "dft", "energy_above_hull_meV_per_atom": 89, "magnetic_order": "ferromagnetic"}, "notes_on_the_results": {"notes": ["With 2% less and more volume (steps of 0.02 in ln V), and the shape and atoms relaxed, in the same magnetic order, the pressure changes by +4.15 and −3.61 GPa, which is a bulk modulus of 194 GPa. Each 1% of volume changes a by 0.33% and c by 0.35%.", "The integral of the spin density's size, which is 1.60 μB per atom, changes by −0.97% when squeezed and by +1.33% when stretched, so d ln m/d ln V is 0.57. The net moment changes by −0.050 and +0.083 μB per formula unit.", "Its elastic constants didn't settle whether the structure is mechanically stable, and these results are for it with its symmetry kept.", "The remaining notes are on the crystal's structure and ground state.", "The search of magnetic orders also led to another form, with space group Pmmm and 11.62 Å³ per atom, which is 3 meV per atom lower."]}, "run_times": {"this_property": ["r²SCAN relaxation in a fixed cell, 7 runs (5 atoms, 1,458 k-points, spin-polarised, 1 step): 6 to 17 s each on 16 vCPUs, summing to 76 s."]}}